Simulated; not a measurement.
{"formula": "Ce3Zn22", "space_group": "I4_1/amd", "property": "a calculation that gave no result", "of": {"calculation": "Bader's analysis"}, "method": {"name": "Bader's analysis, for the crystal as relaxed in r²SCAN", "program": "dft"}, "notes": ["The remaining notes are on the crystal's structure and ground state.", "r²SCAN leaves the 4f electron of trivalent Ce at the Fermi level, which can make an insulator a metal. A partly filled 4f shell has several states in r²SCAN, and a calculation can end in one that is up to 0.1 eV per atom above the lowest.", "r²SCAN can give a metal moments that are too large, or that the real one lacks, and can choose the wrong order."], "structure": {"origin_choice": 2, "cell": {"a": 8.792, "c": 21.094}, "sites": [["Ce", "4a", 0, 0.75, 0.125], ["Ce", "8e", 0, 0.25, 0.2528], ["Zn", "8c", 0, 0, 0], ["Zn", "16h", 0, 0.0249, 0.377], ["Zn", "16h", 0, 0.0989, 0.7362], ["Zn", "16h", 0, 0.1035, 0.116], ["Zn", "32i", 0.2321, 0.007, 0.1888]], "relaxed_in": "r²SCAN", "starting_structure": "a calculated one from the Materials Project"}, "ground_state": {"method": "r²SCAN", "program": "dft", "energy_above_hull_meV_per_atom": 0, "magnetic_order": "antiferromagnetic"}, "notes_on_the_results": {"notes": ["The DFT code has no result, since this run didn't finish."]}, "run_times": {"this_calculation": ["r²SCAN single point with Bader charges, with its SCF unconverged, 2 runs (100 atoms, 60 k-points, spin-polarised): 1.9 to 2.5 h each on 32 vCPUs (Intel Xeon).", "r²SCAN single point with Bader charges, out of memory (100 atoms, 60 k-points, spin-polarised): 3 s on 32 vCPUs (Intel Xeon).", "Together these used 139 vCPU-hours."]}}